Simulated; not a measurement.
{"formula": "Gd2(CN2)NCl", "space_group": "Cmmm", "property": "Mössbauer parameters", "of": {"nucleus": "155Gd"}, "method": {"name": "r²SCAN", "program": "dft", "known_error": "In our tests its isomer shifts missed 17 measured ones by 0.02 mm/s on average, of a range of 0.7."}, "notes": ["The parameters are for atoms at rest. Velocities are for the γ ray of 86.5 keV. The coupling is eQVzz, for the ground level's tabulated quadrupole moment Q of +1270 mb (Stone, IAEA, INDC(NDS)-0833, 2021). A site's number counts its element's sites in the structure's order.", "The isomer shift is against a source in SmPd₃, from the density at the nucleus by a straight line that is fitted to the measured shifts of 17 sites. Thirteen of those sites are in closely related silicides, and none is in an oxide. In our tests on three metals, Vzz was 0.4 to 1.6 times the measured one.", "Spin–orbit coupling is left out, which can move the gradients at and beside Gd. In our tests it moved some heavy elements' by next to nothing, and Bi's in Bi₂Se₃ by over half.", "The gradients are those of the magnetic state, whose order, uneven filling of the orbitals or slight distortion can give a site a gradient or an asymmetry that the structure's symmetry forbids.", "The remaining notes are on the crystal's structure and ground state.", "The gap in r²SCAN is typically 20 to 30% too narrow, by our tests.", "r²SCAN can choose the wrong magnetic order, or give one to a crystal that really has none."], "caution": "The crystal's structure or ground state is in some doubt; see the notes after the results.", "values": {"sites": {"Gd1": {"isomer_shift_mm_per_s": 0.53, "quadrupole_coupling_mm_per_s": -11.02, "Vzz_1e21_V_per_m2": -25.0, "asymmetry": 0.13, "Vzz_axis": "along c"}, "Gd2": {"isomer_shift_mm_per_s": 0.5, "quadrupole_coupling_mm_per_s": -6.01, "Vzz_1e21_V_per_m2": -13.6, "asymmetry": 0.52, "Vzz_axis": "along a"}}, "mean_isomer_shift_mm_per_s": 0.52}, "structure": {"cell": {"a": 9.221, "b": 13.072, "c": 3.744}, "sites": [["Gd", "4g", 0.2136, 0, 0], ["Gd", "4j", 0, 0.366, 0.5], ["C", "4e", 0.25, 0.25, 0], ["N", "4h", 0.3442, 0, 0.5], ["N", "8p", 0.17, 0.3246, 0], ["Cl", "4j", 0, 0.1229, 0.5]], "relaxed_in": "r²SCAN", "starting_structure": "a calculated one, made by putting other elements into a structure from the Materials Project or the Crystallography Open Database and relaxing it with the learned potential PET-OMat"}, "ground_state": {"method": "r²SCAN", "program": "dft", "energy_above_hull_meV_per_atom": 0, "magnetic_order": "antiferromagnetic", "kind_of_order_is_decided_in_this_method": false}, "notes_on_the_results": {"notes": ["No hyperfine field is given, since in our tests at Eu and Gd its contact part was 3 to 8 times the whole measured field.", "The remaining notes are on the crystal's structure and ground state.", "The magnetic order is undecided, since the lowest states are too close to rank with confidence."]}, "run_times": {"this_property": ["r²SCAN single point with electric field gradients (28 atoms, 96 k-points, spin-polarised): 55 s on 16 vCPUs (Intel Xeon)."]}}